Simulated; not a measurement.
{"formula": "La8SnBi3Te4", "space_group": "R-3m", "property": "Bader charges", "method": {"name": "r²SCAN+rVV10, with Bader's analysis of the density", "program": "our DFT code", "known_error": "In our tests on over 100 crystals, our DFT code's and VASP's mean charges of an element differed by 0.01 e in the median, and by about 0.3 e at most, in perchlorates, where our DFT code's match a calculation with all the electrons."}, "notes": ["A Bader charge is not an oxidation state: in a salt it's usually smaller, and in an alloy it also counts how the atoms share the space.", "Our own script averages the atoms' charges, and gives any maximum of the density on a bond between two like atoms of a non-metal or metalloid to those atoms.", "Electrons between the atoms, as in an electride, count as an atom's unless the density has a maximum there.", "The values leave out spin–orbit coupling."], "values": {"mean_charges_e": {"La": 1.54, "Sn": -1.83, "Bi": -1.62, "Te": -1.4}, "mean_basin_volumes_Å3": {"La": 25.0, "Sn": 45.2, "Bi": 46.0, "Te": 44.3}}, "structure": {"cell": {"a": 9.276, "c": 22.585}, "sites": [["La", "6c", 0, 0, 0.251], ["La", "18h", 0.1642, 0.8358, 0.0814], ["Sn", "3a", 0, 0, 0], ["Bi", "9e", 0.5, 0, 0], ["Te", "3b", 0, 0, 0.5], ["Te", "9d", 0.5, 0, 0.5]], "relaxed_in": "r²SCAN+rVV10", "starting_structure": "a calculated one from the Alexandria database"}, "ground_state": {"method": "r²SCAN+rVV10", "program": "our DFT code", "energy_above_hull_meV_per_atom": 7, "magnetic_order": "none"}, "run_times": {"this_property": ["Our DFT code, r²SCAN+rVV10 single point with Bader charges (16 atoms, 432 k-points): 69 s on 16 vCPUs (Intel Xeon)."]}}